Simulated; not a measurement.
{"formula": "Co3Ni", "space_group": "Pm-3m", "property": "magnetocrystalline anisotropy and orbital moments", "method": {"name": "r²SCAN with spin–orbit coupling, by second variation with a local stand-in for r²SCAN's exchange–correlation kernel in the spins' response", "program": "dft", "known_error": "We haven't tested its orbital moments against measurements."}, "notes": ["Orbital moments are means over a site's atoms, within atomic spheres, in second variation, and positive where parallel to the atom's spin.", "The finest k-mesh has 864 points, with 37 empty bands and a smearing of 0.1 eV.", "The remaining notes are on the crystal's structure and ground state.", "r²SCAN puts the magnetic metals Cr, Fe and Co too low in energy beside many of their compounds, so one that has been made can seem unstable, most of all where that element is among its competing phases.", "r²SCAN can give a metal moments that are too large, or that the real one lacks, and can choose the wrong order."], "caution": "The crystal's structure or ground state is in some doubt; see the notes after the results.", "structure": {"cell": {"a": 3.498}, "sites": [["Co", "3c", 0, 0.5, 0.5], ["Ni", "1a", 0, 0, 0]], "relaxed_in": "r²SCAN", "starting_structure": "a calculated one from the Materials Project"}, "values": {"anisotropy_constant_MJ_per_m3": null, "spin_magnetisation_T": 1.71, "orbital_moments_μB": {"spins along a": {"Co": 0.07, "Ni": 0.034}}}, "ground_state": {"method": "r²SCAN", "program": "dft", "energy_above_hull_meV_per_atom": 14, "magnetic_order": "ferromagnetic"}, "notes_on_the_results": {"notes": ["Spin–orbit coupling is added to the collinear state by second variation. In r²SCAN the spin moments within atomic spheres are Co 2.00, Ni 0.71 μB.", "The crystal and its order are cubic, so to second order in the coupling no direction is favoured. The fourth-order constant that is left isn't calculated. In a metal it is usually some hundredths of a MJ/m³, but can be much more where an atom has a large orbital moment.", "The remaining notes are on the crystal's structure and ground state.", "The crystal lies 14 meV per atom above another structure of this formula, one from the Materials Project in space group P6_3/mmc."]}, "run_times": {"this_property": ["r²SCAN single point with force-theorem magnetic anisotropy (4 atoms, 864 k-points, spin-polarised): 28 s on 4 vCPUs (AMD EPYC)."]}}